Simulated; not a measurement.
{"formula": "Nb3Te4", "space_group": "P6_3/m", "property": "dilute substitutional solute", "of": {"solute": "Rh"}, "method": {"name": "r²SCAN+rVV10 supercell, relaxed in a fixed cell and corrected for its strain", "program": "dft", "known_error": "In pure non-magnetic metals, plain r²SCAN missed 22 measured heats of solution by 0.13 eV on average and up to 0.5, 32 changes of volume by 0.6 Å³ and up to 3.8, with transition metals' the worst, and 18 bindings with a vacancy by 0.07 eV and up to 0.2, and all three heats at saturation were 0.3 to 0.7 eV too high; no compound was checked."}, "notes": ["One atom of Rh took the place of one of Nb or Te in a supercell of 56 atoms that repeats every 10.7 Å, and the atoms were relaxed in the fixed cell. Each of three unlike sites was calculated.", "An element's sites are numbered in the order in which the structure lists them.", "The values leave out spin–orbit coupling."], "caution": "The crystal's structure or ground state is in some doubt; see the notes after the results.", "structure": {"cell": {"a": 10.734, "c": 3.649}, "sites": [["Nb", "6h", 0.4889, 0.1018, 0.25], ["Te", "2c", "1/3", "2/3", 0.25], ["Te", "6h", 0.337, 0.2723, 0.25]], "relaxed_in": "r²SCAN+rVV10", "starting_structure": "a measured one from the Crystallography Open Database"}, "values": {"replaces": "Nb", "heat_of_solution_from_its_element_eV": 0.32, "chemical_potential_of_the_replaced_atom_for_that_heat_from_its_element_eV": -0.65, "heat_of_solution_at_saturation_eV": 0.88, "change_of_volume_Å3_per_solute_atom": -1.1}, "ground_state": {"method": "r²SCAN+rVV10", "program": "dft", "energy_above_hull_meV_per_atom": 0, "magnetic_order": "none"}, "notes_on_the_results": {"notes": ["Its heat of solution on Nb is 0.32 eV, counted from fcc Rh (space group Fm-3m). That is for the growth of the host that favours the solute most, with a chemical potential, counted from the element at 0 K, of −0.65 eV for Nb, in equilibrium with solid NbTe₂ from the Materials Project. The heat would be 1.41 eV on Te1 and 2.08 eV on Te2, in the growth that favours each. So those differences needn't be site preferences. The Rh prefers the site of Nb to that of Te1 by 1.45 eV where the host is grown poorest in Nb, and the site of Nb to that of Te1 by 0.62 eV where it is poorest in Te. At saturation the heat on Nb is 0.88 eV, with chemical potentials, counted from the elements at 0 K, of −0.56 eV for Rh and −0.65 eV for Nb, in equilibrium with solid NbRh₃ from the Materials Project and solid NbTe₂ from the Materials Project. The higher the heat at saturation, the less dissolves.", "With the Rh on Nb, relaxing moves the nearest atoms: 6 Te by between 0.12 Å inwards and 0.05 Å outwards; 2 Nb by 0.09 Å outwards. The Rh ends 0.15 Å off the site, and as nearest neighbours has 6 Te at 2.65 to 3.12 Å and 2 Nb at 2.95 Å. By the cell's stress and the host's bulk modulus, each atom of Rh would shrink the crystal by 1.1 Å³, or 4% of a mean atom's volume. The Rh has next to no moment.", "On Te1 the Rh would change the volume by −12.0 Å³, has next to no moment, and has 6 Nb at 2.80 Å. On Te2 it would change the volume by −3.8 Å³, has a moment of 0.66 μB, and has 4 Nb at 2.56 to 3.29 Å.", "No site between the atoms was calculated. Each cell was relaxed again after the Rh had been pushed 0.3 Å off its place, so that no symmetry could hold it. That gained no more than 0.02 eV. A lower form may still have been missed. Zero-point motion and the entropy of vibrations are left out.", "The remaining notes are on the crystal's structure and ground state.", "Learned potentials relaxed some other structures of this formula and put them higher, and DFT didn't calculate them, so one may still be lower."]}, "run_times": {"this_property": ["Choice of a supercell: 2 s on 16 vCPUs (AMD EPYC).", "r²SCAN+rVV10 single point (14 atoms, 576 k-points): 27 s on 16 vCPUs (AMD EPYC).", "r²SCAN+rVV10 single point, 8 runs: from 14 s (14 atoms, 576 k-points) to 8.9 min (56 atoms, 144 k-points, spin-polarised) on 16 vCPUs, summing to 21 min.", "r²SCAN+rVV10 relaxation in a fixed cell, 11 runs (56 atoms, 18 k-points): from 43 s (5 steps) to 6.2 min (spin-polarised, 9 steps) on 16 vCPUs (AMD EPYC), summing to 31 min.", "Together these used 14 vCPU-hours.", "Its runs, timed or not, include those on the perfect crystal, but not any shared ones behind its elements' energies and its competing phases."]}}